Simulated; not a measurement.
{"formula": "Rb2Cu(CO3)2", "space_group": "C2/m", "property": "refractive index and optical absorption", "method": {"name": "r²SCAN by independent particles, moved to HSE06's gap, without excitons, local fields, phonons or spin–orbit coupling", "program": "dft", "known_error": "We have no test on magnets, and in our tests on 54 other crystals with direct gaps over 1.2 eV, it missed the refractive index measured below the gap by 3% on average."}, "notes": ["The onsets share the error of HSE06's gap. In our tests on nine magnetic oxides of copper, HSE06's gap was always wider than the measured one, by 1.4 eV on average.", "The remaining notes are on the crystal's structure and ground state.", "r²SCAN can choose the wrong magnetic order, or give one to a crystal that really has none."], "caution": "The crystal's structure or ground state is in some doubt; see the notes after the results.", "structure": {"cell": {"a": 11.832, "b": 4.912, "c": 6.526, "beta": 117.19}, "sites": [["Rb", "4i", 0.1895, 0, 0.6906], ["Cu", "2a", 0, 0, 0], ["C", "4i", 0.495, 0, 0.2101], ["O", "4i", 0.3795, 0, 0.1599], ["O", "8j", 0.06, 0.2746, 0.2404]], "relaxed_in": "r²SCAN", "starting_structure": "a calculated one from the Alexandria database"}, "values": {"refractive_index_at_long_wavelengths": 1.64, "electronic_permittivity": 2.7, "refractive_index_at_589_nm": 1.69, "refractive_index_at_589_nm_by_polarisation": {"at 3° from c": 1.53, "nearly perpendicular to the bc plane": 1.6, "along b": 1.91}, "birefringence_at_long_wavelengths": 0.299, "birefringence_at_589_nm": 0.378, "abbe_number": 16, "onset_of_direct_absorption_at_1_per_μm_eV": 3.84, "onset_above_band_gap_eV": 0.1, "onset_of_direct_absorption_at_10_per_μm_eV": 3.84, "direct_absorption_at_589_nm_per_μm": 0, "efficiency_of_an_ideal_solar_cell_0.5_μm_thick_by_direct_absorption_percent": 0.2}, "ground_state": {"method": "r²SCAN", "program": "dft", "energy_above_hull_meV_per_atom": 9, "magnetic_order": "antiferromagnetic"}, "notes_on_the_results": {"notes": ["Every transition is moved up by 2.20 eV, which makes the least direct gap 3.84 eV, as in HSE06. The band gap in HSE06 is 3.74 eV, and without phonons nothing is absorbed between the two.", "The transition across r²SCAN's least direct gap is weak: its Kane energy 2|p|²/m is 0.75 eV, as a mean over polarisations. No transition at that point up to 3.0 eV higher has a mean Kane energy of 1 eV. But absorption is strong just above that gap, so the transition across the least direct gap doesn't describe the edge.", "Some polarisation reaches 1 per μm at 3.84 eV, and each has done so by 5.06 eV. But they don't all reach it at once until 5.37 eV.", "Up to 11 eV, the mean ε₂, smoothed by 0.1 eV, has 6 peaks, of which the lowest in energy and the most prominent are 4.6 at 3.9 eV, 1.0 at 5.7 eV, 0.52 at 7.1 eV and 2.9 at 10.5 eV.", "The shift exceeds the gap that it corrects, so the strength of the absorption near the edge is uncertain. Where that absorption is strong, the index is uncertain too, even at long wavelengths. In a magnet one shift for all transitions is crude, and those within an ion's own shell, which colour many such crystals, are missing. Its magnetic order, with its orbitals, has less symmetry than the given structure, and so adds to any difference between polarisations. Domains, or warmth, would average that part out. Local fields, which are strong in a molecule or a molecular ion, would lower the index most along its bonds, and can halve the birefringence, though they hardly changed a carbonate's.", "The remaining notes are on the crystal's structure and ground state.", "The crystal lies 9 meV per atom above another structure of this formula, one built by analogy with a form of K₂CuC₂O₆, in space group Fdd2.", "Without a U, the gap in r²SCAN of a compound with moments on an open d shell can be several times too narrow."]}, "run_times": {"this_property": ["HSE06 single point with band energies (22 atoms, 30 k-points, bands at 10 k-points, spin-polarised): 37 s on 16 vCPUs (AMD EPYC).", "r²SCAN single point with independent-particle optics (22 atoms, 120 k-points, 60-point k-mesh for the optics, 152 bands, k·p interpolation between the k-points, spin-polarised): 73 s on 16 vCPUs (AMD EPYC).", "r²SCAN single point with independent-particle optics (22 atoms, 120 k-points, 1 k-point for the optics, 33 empty bands, spin-polarised): 41 s on 16 vCPUs (AMD EPYC).", "Together these used 40 vCPU-minutes."]}}